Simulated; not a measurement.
{"formula": "SnS2", "space_group": "R-3m", "property": "Seebeck coefficient against doping and temperature", "of": {"carriers": "holes"}, "method": {"name": "Boltzmann equation at a constant relaxation time, on HSE06's bands with spin–orbit coupling", "program": "The DFT code and BoltzTraP2 26.3.1", "known_error": "In our only tests with gaps over 1 eV in r²SCAN, on three oxides and TiCoSb, whose gaps reach 2.2 eV, it fell short of all 14 measured coefficients, typically by a third. Our tests had bands that were fitted to HSE06's levels at fewer k-points. Our checks add no k-points between the lines that a note describes, so a value can occasionally be off by several times what they show, above all where many bands cross near an edge, as in a supercell."}, "notes": ["Each mass is that of one parabolic band with as many holes and the same conductivity or Seebeck coefficient.", "The values without an axis are for grains of all orientations side by side.", "While one sign of carrier conducts, the coefficient depends on how the relaxation time changes with energy, and not on its length. The second set of values has scattering in proportion to the density of states, which in doped crystals missed measurements by more, nearly always falling short, and sometimes had the wrong sign.", "Doping only moves the Fermi level in the static crystal's bands, which is crude at 10²¹ per cm³. Phonon drag and polarons are left out, and whether the crystal can be so doped or so heated isn't calculated.", "The remaining notes are on the crystal's structure and ground state.", "A crystal with this formula and space group has been made, but this one began from another, predicted structure, and needn't have the same arrangement of atoms.", "The gap in r²SCAN+rVV10 is typically 20 to 30% too narrow, by our tests."], "caution": "Some of these results are doubtful; see the notes after them.", "structure": {"cell": {"a": 3.661, "c": 35.928}, "sites": [["Sn", "6c", 0, 0, 0.0829], ["S", "6c", 0, 0, 0.2097], ["S", "6c", 0, 0, 0.3755]], "relaxed_in": "r²SCAN+rVV10", "starting_structure": "a calculated one from the Open Quantum Materials Database"}, "values": {"net_doping_per_cm3": [1e+18, 1e+19, 1e+20, 1e+21], "seebeck_coefficient_microvolt_per_K": {"300 K": [721, 522, 326, 139], "600 K": [797, 599, 401, 207], "900 K": [845, 646, 448, 253]}, "seebeck_coefficient_with_scattering_by_density_of_states_microvolt_per_K": {"300 K": [668, 470, 276, 107], "600 K": [752, 554, 356, 165], "900 K": [804, 605, 407, 214]}, "seebeck_coefficient_by_axis_microvolt_per_K": {"a": {"300 K": [745, 546, 350, 162], "600 K": [821, 623, 425, 229], "900 K": [865, 666, 468, 271]}, "c": {"300 K": [702, 504, 306, 117], "600 K": [769, 571, 373, 178], "900 K": [816, 618, 419, 225]}}, "conductivity_over_relaxation_time_1e18_per_ohm_m_s": {"300 K": [0.024, 0.24, 2.4, 23], "600 K": [0.021, 0.21, 2.0, 19], "900 K": [0.018, 0.18, 1.7, 17]}, "conductivity_over_relaxation_time_by_axis_1e18_per_ohm_m_s": {"a": {"300 K": [0.016, 0.16, 1.6, 17], "600 K": [0.017, 0.17, 1.7, 17], "900 K": [0.016, 0.16, 1.6, 15]}, "c": {"300 K": [0.041, 0.41, 4.0, 35], "600 K": [0.029, 0.29, 2.8, 25], "900 K": [0.021, 0.21, 2.1, 19]}}, "fermi_level_below_the_valence_band_top_eV": {"300 K": [-0.15, -0.09, -0.03, 0.05], "600 K": [-0.36, -0.24, -0.12, 0.01], "900 K": [-0.59, -0.41, -0.23, -0.04]}, "conductivity_mass_in_electron_masses": {"300 K": [1.2, 1.2, 1.2, 1.2], "600 K": [1.4, 1.4, 1.4, 1.4], "900 K": [1.6, 1.6, 1.6, 1.7]}, "seebeck_mass_in_electron_masses": {"300 K": [5.8, 5.8, 5.8, 5.5], "600 K": [5.3, 5.2, 5.2, 5.1], "900 K": [5.1, 5.1, 5.1, 5.0]}, "highest_power_factor_over_relaxation_time_1e10_W_per_m_K2_s": {"300 K": 46, "600 K": 83, "900 K": 110}, "doping_at_that_power_factor_per_cm3": {"300 K": 8e+20, "600 K": 1e+21, "900 K": 1e+21}, "seebeck_coefficient_at_that_power_factor_microvolt_per_K": {"300 K": 160, "600 K": 207, "900 K": 253}, "gap_of_these_bands_eV": 2.17}, "ground_state": {"method": "r²SCAN+rVV10", "program": "dft", "energy_above_hull_meV_per_atom": 0, "magnetic_order": "none"}, "notes_on_the_results": {"notes": ["HSE06's levels were calculated at every k-point. A rough fit to them, from r²SCAN's bands, served only to choose the first of those k-points.", "The bands have a gap of 2.17 eV, against a gap of 1.62 eV in r²SCAN with spin–orbit coupling.", "Within 0.3 eV of their top, the valence bands have maxima at a point near k = (0.12, 0.13, 0) (6 valleys), at a point near k = (0, 0.17, 1.43) (6 valleys, 0.04 eV lower), at a point near k = (0, 0.17, 0.46) (6 valleys, 0.11 eV lower), at Γ (one valley, 0.21 eV lower) and further off at other points. Here k is in the reciprocal axes of the conventional cell. Valleys with a barrier of under 15 meV between them count as one. Where two bands cross, the interpolation can make the crossing look like a valley.", "The sums count the calculated bands' states within 1.2 eV of the band edges, with BoltzTraP2's limit on the Fermi function's argument (fd._FD_XMAX) set to 60. For the second set, our script finds the mean squared velocity at each energy in bins of 0.005 meV, on up to eight randomly shifted k-meshes.", "BoltzTraP2 interpolated the bands from 1,477 k-points that symmetry leaves distinct, and misses further points near the edges by about 2 meV. The crystal's lattice planes lie up to 12.0 Å apart, so each k-point near a band edge was put on a line of 16 across the zone, at right angles to those planes. As a check, the sums were repeated with lines of half as many, and with a Fourier series that is smoother from one line to the next, each time with other random shifts. That changes the given tables of Seebeck coefficients and conductivities by 1% or less, with a coefficient's size taken as at least 86 μV/K and at most 500.", "The highest power factor is sought among the dopings of 10¹⁷ to 10²¹ per cm³ that give the coefficient the carriers' own sign, and leave the Fermi level within 0.5 eV of the gap. At 600 and 900 K it is still rising at one of those limits."]}, "run_times": {"this_property": ["r²SCAN single point, 2 runs (6 atoms): 6 s (100 k-points) and 7 s (338 k-points) on 4 vCPUs (AMD EPYC).", "r²SCAN single point with band energies, 4 runs (6 atoms, 100 k-points): from 6 s (bands at 27 k-points) to 8 s (bands at 51 k-points) on 4 vCPUs (AMD EPYC), summing to 28 s.", "r²SCAN+SOC single point with band energies, 4 runs (6 atoms, 100 k-points): from 11 s (bands at 88 k-points) to 29 s (bands at 179 k-points) on 16 vCPUs (Intel Xeon), summing to 67 s.", "r²SCAN+SOC single point with band energies, 2 runs (6 atoms, 100 k-points): 7 s (bands at 9 k-points) and 10 s (bands at 8 k-points) on 4 vCPUs (Intel Xeon).", "Gaussian-process model of a hybrid's correction to the bands, 4 runs: 2 to 3 s each on 4 vCPUs (AMD EPYC), summing to 9 s.", "HSE06+SOC single point with band energies, 3 runs (6 atoms, 49 k-points, light settings): from 69 s (bands at 20 k-points) to 2.2 min (bands at 28 k-points) on 16 vCPUs (Intel Xeon), summing to 4.7 min.", "HSE06+SOC single point with band energies, 7 runs (6 atoms, 49 k-points, light settings): from 1.8 min (bands at 65 k-points) to 25 min (bands at 262 k-points) on 16 vCPUs (Intel Xeon), summing to 82 min.", "BoltzTraP2, band interpolation and Boltzmann transport, 3 runs (6 atoms, 12 bands): from 22 s (745 irreducible k-points) to 41 s (1,477 irreducible k-points) on 4 vCPUs (AMD EPYC), summing to 1.7 min.", "BoltzTraP2, band interpolation and search for valleys (6 atoms, 12 bands, 387 irreducible k-points): 6 s on 4 vCPUs (AMD EPYC).", "Together these used 24 vCPU-hours."]}}